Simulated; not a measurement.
{"formula": "Fr2MnCl5", "space_group": "I4mm", "property": "effective masses", "method": {"name": "r²SCAN+U+rVV10 without spin–orbit coupling or phonons, as the bare bands' conductivity masses, averaged over each edge's carriers at 300 K", "program": "The DFT code and BoltzTraP2 26.3.1", "known_error": "We have no test on magnets or on bands as narrow as its electrons', whose masses depend strongly on the functional and the U, and whose real carriers often hop as small polarons."}, "notes": ["A carrier's mass is the harmonic mean over directions.", "The distance to the next band is the least at one k-point, among the states within 0.1 eV of the edge.", "A density-of-states mass is that of one band with both spins which would hold as many carriers.", "The moments are held in their order, which a real crystal may have lost at 300 K. Another order, even of nearly the same energy, can halve or double a heavy mass.", "Values are capped at 50 mₑ. A heavier mass is only rough, and the interpolation's noise can make it far too light.", "These masses can depend strongly on the U, and with the same U two codes differed by a quarter in one of our tests. Real carriers in such a crystal may hop as small polarons, which are left out.", "Coordinates of k are in the reciprocal axes of the conventional cell.", "The remaining notes are on the crystal's structure and ground state.", "Nearly all the compounds of Fr from which the hull is built are copies of like elements' compounds, so a missing competing phase is likelier than usual.", "In our tests on five chlorides and bromides, the gap in r²SCAN with a U was up to 1.5 eV too narrow.", "r²SCAN+U+rVV10 can choose the wrong magnetic order, or give one to a crystal that really has none."], "caution": "Some of these results are doubtful; see the notes after them.", "values": {"electron_mass_mₑ": 3.9, "electron_masses_by_direction_mₑ": {"in the ab plane": 2.6, "along c": "over 50"}, "electron_density_of_states_mass_mₑ": 4.2, "effective_density_of_conduction_states_at_300_K_per_cm3": 2.1e+20, "conduction_bottom_at": "zone-boundary point k = (0.5, 0.5, 0.5)", "distance_to_the_next_conduction_band_of_its_spin_eV": 4.08, "distance_to_the_conduction_bottom_of_the_other_spin_eV": 2.45, "hole_mass_mₑ": 2.1, "hole_masses_by_direction_mₑ": {"in the ab plane": 3.1, "along c": 1.3}, "hole_density_of_states_mass_mₑ": 1.3, "effective_density_of_valence_states_at_300_K_per_cm3": 3.9e+19, "valence_top_at": "Γ", "distance_to_the_next_valence_band_of_its_spin_eV": 0.5, "distance_to_the_valence_top_of_the_other_spin_eV": 0.62}, "structure": {"cell": {"a": 7.339, "c": 10.154}, "sites": [["Fr", "4b", 0, 0.5, 0], ["Mn", "2a", 0, 0, 0.2179], ["Cl", "2a", 0, 0, 0.9833], ["Cl", "8c", 0.2192, 0.2192, 0.2539]], "relaxed_in": "r²SCAN+U+rVV10 (U = 1.7 eV on Mn)", "starting_structure": "a guess, made by putting other elements into another crystal's structure, with its cell estimated from like compounds, by learned potentials and a fit to DFT's volumes"}, "ground_state": {"method": "r²SCAN+U+rVV10", "program": "dft", "energy_above_hull_meV_per_atom": 23, "magnetic_order": "ferromagnetic"}, "notes_on_the_results": {"notes": ["Electrons, whose edge lies at the zone-boundary point k = (0.5, 0.5, 0.5): 2.58 mₑ in the ab plane and 330 along c, with a harmonic mean of 3.86. Their density-of-states mass, that of one band with both spins which would hold as many carriers as all their valleys do, is 4.15 mₑ. At the edge's own wavevector, the next band of its spin lies 5.15 eV higher. Among the states within 0.1 eV of the edge, that vertical distance falls to about 4.08 eV. The other spin's edge lies about 2.45 eV higher.", "The gap of these bands, 0.95 eV, is well under HSE06's, 2.03, but HSE06 can overstate the gaps of such compounds, so either may be the nearer."]}, "run_times": {"this_property": ["r²SCAN+U+rVV10 single point with band energies, 5 runs (8 atoms, 144 k-points, spin-polarised): from 41 s (bands at 36 k-points) to 1.8 min (bands at 320 k-points) on 16 vCPUs (Intel Xeon), summing to 6.0 min.", "BoltzTraP2, band interpolation and Boltzmann transport (8 atoms, 2 bands, 180 irreducible k-points): 2 s on 4 vCPUs (AMD EPYC).", "Together these used 97 vCPU-minutes."]}}